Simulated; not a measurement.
{"formula": "PaHBr2", "space_group": "R3m", "property": "magnetic ground state among collinear orders", "method": {"name": "r²SCAN+rVV10", "program": "dft", "known_error": "On compounds of Ce, Yb and the actinides in our tests, it told rightly whether a magnet has a net moment or is an antiferromagnet in 29 of 41, and gave moments to 30 of 43 that have no magnetic order. Its competing phases and elements may have used any of our builds. Put on one zero, their energies agreed within 0.13 meV per atom in nine of ten, but about one magnetic run in fifty ended in another state."}, "notes": ["The moments are spins alone, and a site's is that within a sphere whose radius is about 0.4 of its atom's shortest bond.", "The values with spin–orbit coupling rest on a further run, with no atom moved and the spins started along c. All the others leave it out.", "The polarisation is averaged over about 0.1 eV.", "Few compounds of Pa have been made, so a missing competing phase is likelier than usual.", "A partly filled 5f shell has several states in r²SCAN, and a calculation can end in one that is up to 0.1 eV per atom above the lowest, with another gap and another ranking of the magnetic orders. In our tests, r²SCAN's volumes for metals with moments on uranium, plutonium or americium ran from 6% too small to 15% too large.", "Without a U, r²SCAN+rVV10 can turn an insulating oxide or halide with moments into a metal.", "r²SCAN+rVV10 can give a metal moments that are too large, or that the real one lacks, and can choose the wrong order."], "caution": "Some of these results are doubtful; see the notes after them.", "values": {"magnetic_order": "ferromagnetic", "kind_of_order_is_decided_in_this_method": false, "net_moment_μB_per_formula_unit": 2.0, "magnetisation_T": 0.25, "site_moments_μB": {"Pa": 1.16, "H": 0.03}, "spin_polarisation_at_fermi_level_percent": 100, "whole_band_gap_of_the_insulating_spin_eV": 4.77, "with_spin_orbit": {"sizes_of_spin_moments_μB": {"Pa": 1.08}, "net_spin_moment_μB_per_formula_unit": 1.94}, "without_it_on_the_same_k_points": {"sizes_of_spin_moments_μB": {"Pa": 1.16}, "net_spin_moment_μB_per_formula_unit": 2.0}, "list_of_orders": [{"order": "parallel spins", "energy_meV_per_magnetic_atom": 0}, {"order": "spins opposed in none of the Pa–Pa pairs at 3.85 Å, none at 6.67 Å and all at 7.57 Å", "energy_meV_per_magnetic_atom": 0.6}, {"order": "spins opposed in 1/3 of the Pa–Pa pairs at 3.85 Å, 2/3 at 6.67 Å and 5/6 at 7.57 Å", "energy_meV_per_magnetic_atom": 106}, {"order": "spins opposed in 2/3 of the Pa–Pa pairs at 3.85 Å, 2/3 at 6.67 Å and 1/3 at 7.57 Å", "energy_meV_per_magnetic_atom": 179}]}, "structure": {"cell": {"a": 3.852, "c": 21.693}, "sites": [["Pa", "3a", 0, 0, 0], ["H", "3a", 0, 0, 0.3333], ["Br", "3a", 0, 0, 0.5724], ["Br", "3a", 0, 0, 0.7609]], "relaxed_in": "r²SCAN+rVV10", "starting_structure": "a calculated one from the Alexandria database"}, "ground_state": {"method": "r²SCAN+rVV10", "program": "dft", "energy_above_hull_meV_per_atom": 0}, "notes_on_the_results": {"notes": ["By their coarse meshes of k-points, the list's energies can be several meV off.", "The crystal's relaxation began in space group Cm with 4 atoms in the primitive cell, and ended within 0.03 Å of the higher symmetry of space group R3m.", "The moments on protactinium are the spins alone, without the orbital moment, which opposes the spin and is usually as large or larger. The real moments on protactinium, and their order, may be quite different, and in many such metals they vanish.", "The magnetic order is undecided, since the lowest states are too close to rank with confidence. One of them has opposed spins and no net moment, and the values are for another.", "This is the lowest state found from seven collinear starts. The list's distances and energies, per Pa, are from rougher runs with fewer k-points, on the structure relaxed from parallel spins. With the two compared states relaxed and with the full k-points, the best other state lies 0.6 meV per Pa higher. The list leaves out further states, from +179 up.", "It is a half-metal, with its gap in the minority spin. DFT can miss strong correlation in the 5f bands of protactinium, so the real states at the Fermi level may be quite different."]}}